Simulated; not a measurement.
{"formula": "CdIn2GeAs4", "space_group": "I-42m", "property": "Raman spectrum", "method": {"name": "harmonic modes at Γ, from force constants by displacements in r²SCAN+rVV10, and Born charges and Raman tensors by perturbation theory in r²SCAN, with Placzek's formula for a powder's areas at 532 nm and 300 K, off resonance", "program": "The DFT code, with our own scripts for the modes, their symmetries and their areas", "known_error": "In our tests on 40 insulators, half of 110 measured Raman lines were met within 1.4%, and nine in ten within 7%."}, "notes": ["Strongest means of largest area. Widths aren't calculated, and a narrow line may stand taller.", "Only a few kinds of bond are examined in naming a mode's motion, so it may also stretch others."], "caution": "Some of these results are doubtful; see the notes after them.", "values": {"lines_allowed_by_symmetry": 14, "strongest_line_cm-1": null, "strongest_line_percent_of_area": null, "strongest_line_efficiency_1e-9_per_cm_per_sr": null, "total_efficiency_1e-9_per_cm_per_sr": null, "lines": [{"frequency_cm-1": 48, "symmetry": "E", "area_percent_of_strongest": null, "kinetic_energy_and_motion": "Cd 36%, As 31%, In 31%"}, {"frequency_cm-1": 65, "symmetry": "B1", "area_percent_of_strongest": null, "kinetic_energy_and_motion": "In 76%, As 24%"}, {"frequency_cm-1": 70, "symmetry": "B2", "area_percent_of_strongest": null, "kinetic_energy_and_motion": "Cd 59%, As 21%, Ge 17%"}, {"frequency_cm-1": 85, "symmetry": "E", "area_percent_of_strongest": null, "kinetic_energy_and_motion": "In 48%, As 34%, Ge 17%"}, {"frequency_cm-1": 151, "symmetry": "E", "area_percent_of_strongest": null, "kinetic_energy_and_motion": "Cd 36%, In 34%, Ge 16%"}, {"frequency_cm-1": 181, "symmetry": "B2", "area_percent_of_strongest": null, "kinetic_energy_and_motion": "In 43%, Ge 24%, As 19%"}, {"frequency_cm-1": 183, "symmetry": "A1", "area_percent_of_strongest": null, "kinetic_energy_and_motion": "As 100%"}, {"frequency_cm-1": 202, "symmetry": "B2", "area_percent_of_strongest": null, "kinetic_energy_and_motion": "As 68%, In 21%"}, {"frequency_cm-1": 205, "symmetry": "A1", "area_percent_of_strongest": null, "kinetic_energy_and_motion": "As 100%"}, {"frequency_cm-1": 205, "symmetry": "E", "area_percent_of_strongest": null, "kinetic_energy_and_motion": "As 65%, In 23%"}, {"frequency_cm-1": 221, "symmetry": "E", "area_percent_of_strongest": null, "kinetic_energy_and_motion": "As 67%, In 33%"}, {"frequency_cm-1": 236, "symmetry": "B1", "area_percent_of_strongest": null, "kinetic_energy_and_motion": "As 76%, In 24%"}, {"frequency_cm-1": 258, "symmetry": "E", "area_percent_of_strongest": null, "kinetic_energy_and_motion": "Ge 52%, As 47%; stretches Ge–As"}, {"frequency_cm-1": 258, "symmetry": "B2", "area_percent_of_strongest": null, "kinetic_energy_and_motion": "As 50%, Ge 49%; stretches Ge–As"}], "optical_modes_by_where_symmetry_allows_them": {"Raman": "2A1 + 2B1", "Raman and infrared": "4B2 + 6E", "neither Raman nor infrared": "A2"}, "mean_electronic_permittivity": null}, "structure": {"cell": {"a": 6.024, "c": 11.69}, "sites": [["Cd", "2a", 0, 0, 0], ["In", "4d", 0, 0.5, 0.25], ["Ge", "2b", 0, 0, 0.5], ["As", "8i", 0.235, 0.235, 0.3811]], "relaxed_in": "r²SCAN+rVV10", "starting_structure": "a calculated one from the Alexandria database"}, "ground_state": {"method": "r²SCAN+rVV10", "program": "dft", "energy_above_hull_meV_per_atom": 6, "magnetic_order": "none"}, "notes_on_the_results": {"notes": ["In r²SCAN+rVV10 the crystal has almost no gap, so any laser would be in resonance.", "In r²SCAN+rVV10 the least direct gap is only 0.14 eV, under our limit of 0.3 eV, below which the response to a field may not be converged.", "In r²SCAN+rVV10 the least direct gap is only 0.14 eV, under our limit of 0.7 eV, below which a response of third order depends strongly on the gap, and may not be converged. So the lines' areas, the permittivity and any longitudinal frequency are unsettled, and nothing that rests on them counts as a value.", "Its lines under 50 cm⁻¹ aren't counted among the strongest, in the shares or in the efficiencies. They lie close to the laser's own line, and their areas go nearly as the inverse square of an unsure frequency. As calculated, and in percent of the strongest line above 50 cm⁻¹, the area is 17 at 48 cm⁻¹.", "By the unsettled areas, the line of largest area above 50 cm⁻¹, at 258 cm⁻¹ and of symmetry E, has an efficiency of 39696 × 10⁻⁹ per cm and steradian, and 31% of the area of all the transverse lines above 50 cm⁻¹. Together, they have 129896 × 10⁻⁹ per cm and steradian.", "The line at 221 cm⁻¹ is 67% as strong as the strongest, so the calculation's error could make them change places.", "A spectrum might not resolve the strongest and the line at 258.0 cm⁻¹. As one line, they would have an efficiency of 54221 × 10⁻⁹ per cm and steradian, but only vibrations that symmetry makes equal count as one line here.", "With a least direct gap of only 0.14 eV in r²SCAN+rVV10, the Raman strengths are rough, and in our test a gap of 1.2 eV gave ZnO the wrong strongest line. They grow fast as a gap narrows, so any error in the gap shows in them, and a laser of 2.33 eV that is near the real gap, or above it, gives other strengths, by resonance.", "Polar modes are given at their transverse frequencies, with only the Raman area that is scattered within about 15 cm⁻¹ of those. Their longitudinal and oblique waves scatter at other frequencies, up to 266 cm⁻¹, and are left out of the lines, the total and the shares.", "A separate calculation of its harmonic spectrum, by frozen waves, found no imaginary mode at its own wavevectors.", "The remaining notes are on the crystal's structure and ground state.", "In r²SCAN+rVV10, a gap as narrow as this crystal's is often half the real one, or less."]}, "run_times": {"this_property": ["r²SCAN+rVV10 finite-difference Γ-point phonons with their ground state, 2 runs (8 atoms): 79 s (200 k-points) and 3.6 min (800 k-points) on 16 vCPUs (AMD EPYC).", "r²SCAN DFPT permittivity and Born charges with their ground state (8 atoms, 200 k-points, 9×9×9 k-mesh for the density and further k-points of its own for the field's response): 52 s on 16 vCPUs (AMD EPYC).", "r²SCAN DFPT Raman tensors and χ⁽²⁾ with their ground state (8 atoms, 4×4×4 k-mesh, 8×8×8 k-mesh for the density and further k-points of its own for the field's response): 13 min on 16 vCPUs (AMD EPYC).", "Together these used 4.9 vCPU-hours."]}}